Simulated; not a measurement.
{"formula": "Ba2Si3O8", "space_group": "P2_1", "property": "lattice thermal conductivity", "of": {"temperature_K": 600}, "method": {"name": "the phonons' Boltzmann equation with three-phonon, four-phonon and isotope scattering, and wave-like tunnelling between branches, on forces from r²SCAN", "program": "The DFT code, phono3py 4.13 and FourPhonon 1.3, with our own scripts for the force constants", "known_error": "In our test of r²SCAN near 300 K on 7 crystals with such strongly damped phonons, it was typically a factor of 1.4 from the measured value, and mostly too low."}, "notes": ["The crystal is taken as perfectly ordered, and any mixing of its elements on one kind of site, as in a solid solution, would usually lower the conductivity, and greatly if their masses differ widely.", "The conductivity is a mean over directions, for the perfect lattice as it is at 0 K, whether or not that survives to this temperature.", "The force constants were fitted to the forces in 142 randomly displaced supercells, with Born charges found by perturbation theory with r²SCAN.", "The strongest bonds set the cubic forces' share, which says little of a loosely held atom.", "The carriers' medians are weighted by the heat that each mode carries, and that of the free path needn't be the product of the other two. These medians follow whichever modes still carry the heat, so more scattering can raise them.", "Branches are counted from the lowest at each wavevector.", "The phonons' mesh has 81 wavevectors, and a listed mode's share of the heat is that of all its equivalent wavevectors together. The modes nearest Γ also stand for the longer waves that the mesh misses, so their shares, and those of the lowest frequencies, depend on the mesh. The four-phonon rates are sampled at random, so the lifetime and share of a mode that is scattered mostly that way can be far off.", "Tunnelling between branches is in the conductivity, and is left out of the shares of the heat and of the medians.", "The grains' walls are taken to scatter every phonon. The values by axis within one grain have the bulk crystal's tunnelling.", "An element's sites are numbered in the order in which the structure lists them.", "Wavevectors q are in the reciprocal axes of the conventional cell.", "The remaining notes are on the crystal's structure and ground state.", "The gap in r²SCAN is typically 20 to 30% too narrow, by our tests."], "caution": "Some of these results are doubtful; see the notes after them.", "values": {"conductivity_W_per_m_K": 1.2, "conductivity_by_axis_W_per_m_K": {"a": 1.0, "b": 1.6, "c": 0.96}, "principal_conductivities_W_per_m_K": [0.86, 1.1, 1.6], "isotopically_pure_conductivity_W_per_m_K": 1.2, "conductivity_in_100_nm_grains_W_per_m_K": 1.1, "conductivity_by_axis_within_one_100_nm_grain_W_per_m_K": {"a": 0.97, "b": 1.5, "c": 0.89}, "frequency_below_which_heat_is_carried_in_100_nm_grains_cm-1": {"50%": 55, "90%": 629}, "percent_of_heat_by_the_lowest_three_branches_in_100_nm_grains": 47, "lattice_thermal_diffusivity_mm2_per_s": 0.5, "isochoric_heat_capacity_MJ_per_m3_K": 2.31, "heat_carriers": {"median_free_path_nm": 5.1, "median_speed_km_per_s": 2.3, "median_lifetime_ps": 2.0, "percent_of_heat_capacity_that_carries_half_the_heat": 0.65}, "frequency_below_which_heat_is_carried_cm-1": {"50%": 50, "90%": 593}, "percent_of_heat_by_frequency_cm-1": {"0 to 100": 64, "100 to 200": 5, "200 to 300": 4, "300 to 400": 3, "400 to 500": 8, "500 to 600": 7, "600 to 700": 4, "700 to 800": 2, "over 800": 4}, "percent_of_heat_by_branch": {"1": 19, "2": 21, "3": 11, "4": 2, "5": 3, "6": 1, "7 to 156": 42}, "modes_that_carry_the_most_heat": [{"branch": 3, "at": "q = (0, 0, 1/3)", "equivalent_wavevectors": 2, "frequency_cm-1": 42, "speed_km_per_s": 4.8, "lifetime_ps": 5.5, "percent_of_heat": 5.4}, {"branch": 2, "at": "q = (0, 1/9, 0)", "equivalent_wavevectors": 2, "frequency_cm-1": 24, "speed_km_per_s": 3.0, "lifetime_ps": 12, "percent_of_heat": 4.5}, {"branch": 2, "at": "q = (0, 0, 1/3)", "equivalent_wavevectors": 2, "frequency_cm-1": 24, "speed_km_per_s": 3.0, "lifetime_ps": 9.7, "percent_of_heat": 3.8}, {"branch": 3, "at": "q = (0, 1/9, 0)", "equivalent_wavevectors": 2, "frequency_cm-1": 40, "speed_km_per_s": 4.7, "lifetime_ps": 3.7, "percent_of_heat": 3.1}, {"branch": 2, "at": "q = (1/3, 1/9, 0)", "equivalent_wavevectors": 4, "frequency_cm-1": 35, "speed_km_per_s": 2.7, "lifetime_ps": 5.7, "percent_of_heat": 3.1}, {"branch": 1, "at": "q = (0, 1/9, 1/3)", "equivalent_wavevectors": 4, "frequency_cm-1": 32, "speed_km_per_s": 2.7, "lifetime_ps": 5.4, "percent_of_heat": 2.8}, {"branch": 1, "at": "q = (0, 0, 1/3)", "equivalent_wavevectors": 2, "frequency_cm-1": 23, "speed_km_per_s": 2.8, "lifetime_ps": 8.0, "percent_of_heat": 2.6}, {"branch": 1, "at": "q = (1/3, 1/9, 0)", "equivalent_wavevectors": 4, "frequency_cm-1": 31, "speed_km_per_s": 2.4, "lifetime_ps": 6.0, "percent_of_heat": 2.5}], "heat_capacity_weighted_anharmonic_linewidth_percent_of_frequency": 6.4, "cubic_forces_at_classical_thermal_displacements_percent_of_harmonic": 20, "four_phonon_percent_of_heat_carrying_phonons_scattering": 23, "tunnelling_percent_of_conductivity": 53}, "structure": {"cell": {"a": 12.47, "b": 4.693, "c": 13.992, "beta": 93.49}, "sites": [["Ba", "2a", 0.0819, 0, 0.1107], ["Ba", "2a", 0.083, 0.9547, 0.6112], ["Ba", "2a", 0.356, 0.4678, 0.5308], ["Ba", "2a", 0.3568, 0.4554, 0.0329], ["Si", "2a", 0.1498, 0.0221, 0.3886], ["Si", "2a", 0.1506, 0.9311, 0.8884], ["Si", "2a", 0.2236, 0.4323, 0.7752], ["Si", "2a", 0.224, 0.5289, 0.2758], ["Si", "2a", 0.4715, 0.5256, 0.812], ["Si", "2a", 0.475, 0.5268, 0.3123], ["O", "2a", 0.0293, 0.9531, 0.4153], ["O", "2a", 0.0309, 0.0097, 0.9152], ["O", "2a", 0.1409, 0.6031, 0.8424], ["O", "2a", 0.1469, 0.356, 0.3475], ["O", "2a", 0.184, 0.8576, 0.2898], ["O", "2a", 0.1898, 0.1003, 0.7923], ["O", "2a", 0.213, 0.4494, 0.1659], ["O", "2a", 0.2135, 0.499, 0.6644], ["O", "2a", 0.2352, 0.9539, 0.9787], ["O", "2a", 0.2347, 0.9815, 0.4778], ["O", "2a", 0.3428, 0.49, 0.8272], ["O", "2a", 0.3457, 0.4971, 0.3253], ["O", "2a", 0.4649, 0.9468, 0.5886], ["O", "2a", 0.4657, 0.9443, 0.0901], ["O", "2a", 0.4962, 0.8587, 0.7855], ["O", "2a", 0.4986, 0.3592, 0.7136]], "relaxed_in": "r²SCAN", "starting_structure": "a calculated one from the Materials Project"}, "ground_state": {"method": "r²SCAN", "program": "dft", "energy_above_hull_meV_per_atom": 0, "magnetic_order": "none"}, "notes_on_the_results": {"notes": ["The direction of the lowest principal value lies 38° from the normal to a and b.", "The conductivity would be 17% higher without four-phonon scattering, and unchanged in the relaxation-time approximation.", "Our own correction for the longest sound waves, which phono3py's mesh samples poorly, gives 8% of the conductivity.", "Tunnelling isn't calculated again for the mean values without four-phonon scattering, with one isotope of each element and in grains, but is held at 0.61 W/(m K).", "By the fitted force constants, the lowest optical mode at Γ is 52 cm⁻¹, moving the atoms mostly along b, with 68% of its kinetic energy on Ba (26% on Ba4 and 17% on Ba3) and 24% on O; and the lowest mode of the waves that double the cell, at q = (0, 0, 1/2), is 33 cm⁻¹, moving the atoms mostly along b, with 59% of its kinetic energy on Ba (24% on Ba3 and 21% on Ba2), 24% on O and 16% on Si. Under 40 cm⁻¹ the fit can be off by tens of cm⁻¹, and can hide a weak instability.", "At 600 K its phonons are strongly damped. Heat then also shifts their frequencies, which is left out, and can change the value by a third or more.", "A separate calculation of its harmonic spectrum, by frozen waves, found no imaginary mode at its own wavevectors."]}, "run_times": {"this_property": ["Drawing of randomly displaced supercells: 15 s on 4 vCPUs (AMD EPYC).", "r²SCAN single point, 22 runs: from 3 s (260 atoms, 1 k-point) to 4 s (260 atoms, 3 k-points) on one H100 GPU, summing to 68 s.", "r²SCAN single point, 76 runs: from 7 s (156 atoms, 1 k-point) to 3.1 min (156 atoms, 2×2×2 k-mesh) on 16 vCPUs, summing to 33 min.", "r²SCAN single point, 48 runs: from 19 s (156 atoms, 1 k-point) to 4.6 min (156 atoms, 3 k-points) on 4 vCPUs, summing to 57 min.", "r²SCAN DFPT permittivity and Born charges with their ground state (52 atoms, 12 k-points, further k-points of its own for the field's response): 54 s on 16 vCPUs (AMD EPYC).", "phono3py and FourPhonon, phonon Boltzmann transport with three-phonon scattering and randomly sampled four-phonon processes, after a fit of force constants to given forces (52 atoms, 81 three-phonon q-points): 1.8 h on 16 vCPUs (Intel Xeon).", "Together these used 41 vCPU-hours and 68 s of an H100."]}}